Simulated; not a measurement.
{"series": "Guests put into the same voids of amorphous Ru₅₀Ti₅₀, in which only the guest changes", "guest": "Rh", "host": "amorphous Ru₅₀Ti₅₀", "what": "One extra Rh atom, put in turn into each cell's roomiest void and the roomiest that lies 4.5 Å or more from that, and the lowest way that was found out of the place in which it comes to rest. That can be the site of a host atom, which it has pushed away. These are single hops, often uphill or with neighbours moving too, and not a path across the film.", "method": "Plane-wave PAW DFT in our DFT code, in neutral cells at the host's own lattice, with a Gaussian smearing of 0.1 eV and no vibrational terms. r²SCAN relaxed the atoms to about 0.025 eV/Å, and ran climbing-image elastic bands to 0.06, at the one k-point (¼, ¼, ¼) and without the program's default test that a top has only one unstable direction. Its energies are single points with a search for lower electronic states, on a shifted 2×2×2 mesh, with a smooth cutoff centred on 510 eV, and are extrapolated to no smearing. PBEsol and RPBE have the same structures, scaled to the host's volume in that functional, with no relaxation or search of their own, so a very low barrier can come out negative. They start from r²SCAN's state, or for a foreign guest from V to Ni afresh, with a moment on it.", "search": "The learned potential PET-MAD-S 1.6 let the guest fall, up to six times, to any lower state that it found within 2 Å or behind a barrier under 0.3 eV. It then pulled it in up to 16 directions until it rested in a well 2 Å or more away, and relaxed up to six of those paths. r²SCAN ran up to four of the lowest. From r²SCAN's start, another learned potential then made bands to up to 32 points around the guest, and r²SCAN ran up to three of the lowest. Where r²SCAN met a lower start, both searches proposed again from there, for up to six rounds in all. r²SCAN's lowest band from the last start that moves the guest 1.8 Å or more is given, with any that ends in a well preferred. In 1 of the voids a like guest's result pointed to a much lower path or site, so its path, or its whole structure with this guest in its place, was tried too, with more rounds from any lower start. ", "definitions": "The solution energy is the cell's with the guest, less the host's and that of an atom of the guest's element. Where the host relaxed to a lower state once the guest was taken out, that state is the reference (host_settled_by_eV). The barrier is the path's top over its start, and the top over the element is the sum of those two. Any settling of the glass along the path counts in its top and end. An element's reference is its crystal, relaxed in each functional: face-centred cubic Rh. A rate is (kT/h) exp(−barrier/kT), with that prefactor assumed, for a guest that is already at the start. It ignores the hop back, and so is no rate of diffusion. Neighbours lie within 0.45 Å of the sum of the two covalent radii. Charges and volumes are Bader's, and are null where the program warned of unstable basins at or beside the guest, and for Be, whose charges proved erratic. Moments are Hirshfeld's, and in a host that is otherwise no magnet a small one on the cell alone may be an artefact. atoms_near lists those within 3.6 Å of the guest, by their x, y and z from it in Å. band is at the one k-point, and gives each image's distance of the guest from its start in Å, and its energy in eV. Of the other bands, an unfinished one was usually stopped as too high, so its top is no saddle, and one to no well ends under 0.05 eV below its top. band's_warnings are the program's own codes. estimated_change_at_a_relaxed_volume_eV comes from the pressures and the bulk modulus, and isn't included in any value.", "lab_check": "This missed its check. In 16 scored cases in glasses of metals alone, the main method's mean barrier was on average 48% from the measured activation energy of diffusion (Hahn et al., 1987; Dörner and Mehrer, 1991; Sharma et al., 1994; Faupel et al., 2003; Rigoni et al., 2024), and too low in all, where our mark was 20%. So these single hops' barriers and rates shouldn't be taken for those of long-range diffusion. Changes between guests in one glass were off by a mean of 0.18 eV, or 65% of their measured size, and 8 of the 8 over 0.3 eV had the right sign. Ag's mean barrier in CuZr was 32% over a doubtful measurement that we had set aside beforehand. No solution energy was checked.", "known_errors": "Sites differ, so in nitrides and carbides a case's mean solution energy has a standard error of about 0.24 eV (34% of its typical size), and its mean barrier one of 0.23 eV (18%). In other hosts those are 0.16 eV (26%) and 0.18 eV (16%). A missed path leaves a barrier too high, and a missed site leaves a solution energy too high and usually its barrier too low. A settling of the glass that no run exposed counts as binding, and leaves a solution energy too low. The later rounds of the search lowered the first round's top by over 0.1 eV in 161 of 791 voids. In 5% of hops the motion across the top is chiefly the host's, so the barrier of the guest's own step may differ. In 15 cases, a search twice as hard from another seed moved 90 solution energies by a mean of 0.24 eV (31% of their mean size): 22 down and 14 up by over 0.1 eV, and at worst by 2.0. It moved 88 barriers by a mean of 0.29 eV (22% of their mean size): 22 down and 24 up by over 0.1 eV, and at worst by 2.5. It moved those 15 cases' mean barriers by a mean of 0.16 eV (12% of their mean size). Going from the one k-point to the mesh moved 1309 barriers of voids and vacancies by a mean of 0.05 eV (5% of their mean size), and a 3×3×3 mesh then moved 16 voids' barriers by a mean of 0.02 eV (1% of their mean size). VASP's r²SCAN, on the same structures, differed from 23 barriers by a mean of 0.005 eV (0.5% of their mean size). The test of a top's order left 13 voids' barriers unchanged, 12 of them in metallic glasses. Three more, in trial cells of nitrides, gave no comparison, as the repeat found a lower start. No larger cell was tried.", "the_host": {"cells": "3 periodic cells with no surface, chosen from four or five for a low energy and no strong Bragg peak, though so small a cell can be partly ordered or demixed. Learned potentials quenched them from the melt (NEP89, under 1 GPa, at about 100 K/ps; PET-MAD-S 1.6 at about 100 and 2000 K/ps). The learned PET-MAD-S 1.6 annealed each briefly and kept whichever of 510 or more local disturbances, swaps of unlike atoms among them, lowered it, and r²SCAN relaxed it to about zero stress. Such a glass can still settle further, and a deposited film can be more porous, less pure or crystalline.", "atoms_in_a_cell": {"Ru": 50, "Ti": 50}, "in_r²SCAN_without_spin": {"density_g_cm3": 8.17, "one_cell's_rough_bulk_modulus_GPa": 200, "states_at_the_Fermi_level_per_eV_and_atom": 0.7, "mean_Bader_charges_e": {"Ru": -1.29, "Ti": 1.29}}}, "over_the_voids": {"solution_energy_eV": {"count": 6, "mean": {"RPBE": -0.8}, "r²SCAN's_range": [-1.6], "methods'_agreement_beyond_0.05_eV": {"on_each_member's_sign": {"agree": 6, "disagree": 0}, "on_each_pair's_order": {"agree": 13, "disagree": 1, "too_close_to_tell": 1}}}, "barrier_eV": {"count": 6, "mean": {"r²SCAN": 1.1, "PBEsol": 1.15, "RPBE": 1.04}, "r²SCAN's_range": [1.55], "r²SCAN's_standard_error": 0.12, "methods'_agreement_beyond_0.05_eV": {"on_each_member's_sign": {"agree": 6, "disagree": 0}, "on_each_pair's_order": {"agree": 13, "disagree": 0, "too_close_to_tell": 2}}}, "top_over_the_element_eV": {"count": 6, "mean": {"r²SCAN": 0.26, "PBEsol": 0.3, "RPBE": 0.24}, "r²SCAN's_range": [-0.43, 0.83], "methods'_agreement_beyond_0.05_eV": {"on_each_member's_sign": {"agree": 6, "disagree": 0}, "on_each_pair's_order": {"agree": 14, "disagree": 0, "too_close_to_tell": 1}}}}, "voids": [{"cell": 1, "solution_energy_eV": {"PBEsol": -0.37, "RPBE": -0.37}, "barrier_eV": {"PBEsol": 1.27, "RPBE": 1.12}, "top_over_the_element_eV": {"PBEsol": 0.9}, "end_over_start_eV": {"PBEsol": 0.96, "RPBE": 0.86}, "log10_of_the_hop's_rate_per_s": {"100 °C": {"r²SCAN": -1.8, "PBEsol": -4.3, "RPBE": -2.3, "spread": 2.5}, "400 °C": {"r²SCAN": 5.0, "PBEsol": 3.6, "RPBE": 4.7, "spread": 1.4}}, "in_r²SCAN": {"start's_distance_from_the_void_Å": 0.4, "at_the_start": {"neighbours": {"Ru": {"count": 6, "shortest_Å": 2.56, "mean_Å": 2.76}, "Ti": {"count": 6, "shortest_Å": 2.3, "mean_Å": 2.73}}, "charge_e": -1.0, "volume_Å³": 17.2, "moment_μB": 0.0, "atoms_near": "Ti 0.34 0.35 2.25; Ti -1.18 1.98 -0.77; Ru 2.35 -0.99 -0.21; Ti -1.82 -1.61 0.90; Ti 0.81 -0.65 -2.38; Ru 0.05 -2.58 -0.69; Ru -1.96 -0.78 -1.66; Ru 0.85 2.64 0.69; Ru 1.17 1.79 -1.94; Ru -1.69 1.64 1.73; Ti 0.92 -2.44 1.83; Ti 3.00 1.38 -0.02"}, "host_atoms_displaced_over_1_Å_at_the_start": {}, "rise_in_the_cell's_pressure_on_insertion_GPa": 1.8, "estimated_change_at_a_relaxed_volume_eV": {"solution_energy": -0.07, "barrier": -0.02}, "at_the_top": {"neighbours": {"Ru": {"count": 3, "shortest_Å": 2.56, "mean_Å": 2.73}, "Ti": {"count": 6, "shortest_Å": 2.25, "mean_Å": 2.69}}, "charge_e": -1.18, "volume_Å³": 19.4, "moment_μB": 0.0, "atoms_near": "Ti -0.38 -1.83 1.27; Ti 0.44 2.20 -0.86; Ti 1.70 0.71 1.72; Ti -2.24 1.17 -0.05; Ru -0.33 -0.44 -2.50; Ru 1.49 -2.26 -0.71; Ru -0.34 2.23 1.71; Ti 2.08 -0.18 -2.16; Ti -1.31 0.18 3.15; Ru -0.98 -3.05 -1.28; Ru -2.98 -1.44 -1.05; Ru 3.52 -0.49 -0.02"}, "moving_most_across_the_top": "the guest", "at_the_end": {"neighbours": {"Ru": {"count": 6, "shortest_Å": 2.54, "mean_Å": 2.9}, "Ti": {"count": 6, "shortest_Å": 2.27, "mean_Å": 2.79}}, "charge_e": -1.09, "volume_Å³": 19.1, "moment_μB": 0.0}, "jump_Å": 2.1, "neighbours_left_behind": 5, "other_atoms_that_moved_over_1_Å": [], "band": [[0.0, 0.0], [0.1, 0.08], [0.4, 0.36], [0.8, 0.55], [1.0, 0.76], [1.5, 1.04], [1.8, 0.9], [2.1, 0.81]], "other_bands'_tops_eV": ["1.04", "1.21", "1.21", "1.31 (unfinished)", "1.54 (unfinished)"], "moved_with_spin": false, "rise_in_the_cell's_pressure_from_start_to_top_GPa": 0.21}}, {"cell": 1, "took_the_site_of_a_host_atom": "Ti", "solution_energy_eV": {"r²SCAN": -0.72, "PBEsol": -0.65, "RPBE": -0.66}, "barrier_eV": {"r²SCAN": 1.55, "PBEsol": 1.53, "RPBE": 1.39}, "top_over_the_element_eV": {"r²SCAN": 0.83, "PBEsol": 0.88, "RPBE": 0.73}, "end_over_start_eV": {"r²SCAN": 1.19, "PBEsol": 1.13, "RPBE": 1.03}, "log10_of_the_hop's_rate_per_s": {"100 °C": {"r²SCAN": -8.0, "PBEsol": -7.8, "RPBE": -5.9, "spread": 2.1}, "400 °C": {"r²SCAN": 1.5, "PBEsol": 1.7, "RPBE": 2.7, "spread": 1.2}}, "in_r²SCAN": {"start's_distance_from_the_void_Å": 4.0, "at_the_start": {"neighbours": {"Ru": {"count": 5, "shortest_Å": 2.76, "mean_Å": 2.91}, "Ti": {"count": 9, "shortest_Å": 2.51, "mean_Å": 2.91}}, "charge_e": -1.2, "volume_Å³": 20.4, "moment_μB": 0.0, "atoms_near": "Ti -0.39 2.48 0.00; Ti -2.26 0.04 -1.25; Ti -0.80 -1.05 2.39; Ru 2.43 -0.91 -0.92; Ti 2.18 -0.48 1.67; Ru -2.09 -1.79 0.44; Ru 0.74 -2.57 1.20; Ti 1.67 1.37 -2.03; Ru 2.06 2.11 0.43; Ti 0.66 -2.61 -1.36; Ru -0.76 1.72 -2.48; Ti 0.50 1.62 2.63; Ti -0.09 -0.73 -3.12; Ti -2.69 0.82 1.66"}, "host_atoms_displaced_over_1_Å_at_the_start": {"Ru": 1, "Ti": 1}, "rise_in_the_cell's_pressure_on_insertion_GPa": 1.67, "estimated_change_at_a_relaxed_volume_eV": {"solution_energy": -0.06, "barrier": -0.04}, "at_the_top": {"neighbours": {"Ru": {"count": 3, "shortest_Å": 2.74, "mean_Å": 2.74}, "Ti": {"count": 6, "shortest_Å": 2.39, "mean_Å": 2.59}}, "charge_e": -1.35, "volume_Å³": 20.4, "moment_μB": 0.0, "atoms_near": "Ti 0.41 -1.72 1.61; Ti 1.01 2.07 -0.90; Ti -0.95 -0.56 -2.22; Ti 1.61 1.07 1.70; Ru -1.85 1.79 -0.94; Ru -0.60 2.36 1.26; Ru -0.81 -2.60 -0.35; Ti 1.51 -1.96 -1.30; Ti -1.88 0.07 2.13; Ru 0.80 1.13 -3.27; Ti 3.45 -0.66 0.49"}, "moving_most_across_the_top": "the guest", "at_the_end": {"neighbours": {"Ru": {"count": 5, "shortest_Å": 2.59, "mean_Å": 2.8}, "Ti": {"count": 7, "shortest_Å": 2.47, "mean_Å": 2.79}}, "charge_e": -1.27, "volume_Å³": 20.0, "moment_μB": 0.0}, "jump_Å": 2.92, "neighbours_left_behind": 8, "other_atoms_that_moved_over_1_Å": ["Ti 1.8", "Ru 1.4", "Ru 1.2", "Ti 1.2", "Ti 1.2", "Ru 1.1"], "band": [[0.0, 0.0], [0.0, 0.08], [0.0, -0.02], [0.3, 0.34], [0.3, -0.02], [0.2, 0.26], [0.1, 0.72], [0.7, 1.03], [1.7, 1.51], [2.5, 1.21], [2.9, 1.13]], "band's_warnings": ["neb_end_point"], "other_bands'_tops_eV": ["1.98", "1.95 (unfinished)", "2.02 (unfinished)"], "moved_with_spin": false, "rise_in_the_cell's_pressure_from_start_to_top_GPa": 0.46}}, {"cell": 2, "solution_energy_eV": {"r²SCAN": -1.41, "PBEsol": -1.58, "RPBE": -1.43}, "barrier_eV": {"r²SCAN": 0.97, "PBEsol": 1.05, "RPBE": 1.01}, "top_over_the_element_eV": {"r²SCAN": -0.43, "PBEsol": -0.54, "RPBE": -0.43}, "end_over_start_eV": {"r²SCAN": 0.89, "PBEsol": 0.92, "RPBE": 0.88}, "log10_of_the_hop's_rate_per_s": {"100 °C": {"r²SCAN": -0.3, "PBEsol": -1.2, "RPBE": -0.7, "spread": 0.9}, "400 °C": {"r²SCAN": 5.9, "PBEsol": 5.3, "RPBE": 5.6, "spread": 0.6}}, "in_r²SCAN": {"start's_distance_from_the_void_Å": 1.0, "at_the_start": {"neighbours": {"Ru": {"count": 6, "shortest_Å": 2.59, "mean_Å": 2.73}, "Ti": {"count": 6, "shortest_Å": 2.4, "mean_Å": 2.9}}, "charge_e": -1.08, "volume_Å³": 19.3, "moment_μB": 0.0, "atoms_near": "Ti 0.41 -2.14 -1.03; Ti -1.24 -0.47 2.14; Ru -1.87 1.67 0.65; Ru 1.46 0.27 -2.19; Ru 2.18 1.50 -0.03; Ru -1.07 -0.58 -2.55; Ru 0.83 1.37 2.33; Ru -0.42 2.21 -1.75; Ti 1.47 -1.52 1.96; Ti -2.74 -1.11 -0.18; Ti 0.28 3.11 0.57; Ti 3.33 -0.81 -0.26"}, "host_atoms_displaced_over_1_Å_at_the_start": {"Ru": 1}, "rise_in_the_cell's_pressure_on_insertion_GPa": 1.28, "estimated_change_at_a_relaxed_volume_eV": {"solution_energy": -0.04, "barrier": 0.0}, "at_the_top": {"neighbours": {"Ru": {"count": 8, "shortest_Å": 2.57, "mean_Å": 2.84}, "Ti": {"count": 4, "shortest_Å": 2.39, "mean_Å": 2.67}}, "charge_e": -0.82, "volume_Å³": 17.2, "moment_μB": 0.0, "atoms_near": "Ti -0.24 -1.02 2.15; Ti -1.70 -1.24 -1.36; Ru 0.95 2.35 -0.40; Ti 2.55 0.30 -0.46; Ru -0.54 1.26 -2.27; Ru -0.14 -2.64 0.25; Ru 1.72 1.04 1.90; Ru 0.72 -1.36 -2.33; Ru -0.77 2.05 1.91; Ru -2.72 1.48 -0.39; Ti -2.72 0.21 1.64; Ru 2.16 -1.74 1.75; Ti 2.34 -2.61 -0.66"}, "moving_most_across_the_top": "the guest", "at_the_end": {"neighbours": {"Ru": {"count": 7, "shortest_Å": 2.54, "mean_Å": 2.77}, "Ti": {"count": 4, "shortest_Å": 2.42, "mean_Å": 2.65}}, "charge_e": -0.79, "volume_Å³": 17.1, "moment_μB": 0.0}, "jump_Å": 2.5, "neighbours_left_behind": 6, "other_atoms_that_moved_over_1_Å": ["Ti 1.4", "Ru 1.4", "Ru 1.2", "Ru 1.0"], "band": [[0.0, 0.0], [0.0, 0.05], [0.0, 0.17], [0.4, 0.49], [0.9, 0.81], [1.2, 0.86], [1.4, 0.83], [1.5, 0.82], [1.6, 0.86], [2.1, 1.05], [2.5, 0.95]], "other_bands'_tops_eV": ["1.80", "1.80", "1.84", "1.85", "2.46 (unfinished)"], "moved_with_spin": false, "rise_in_the_cell's_pressure_from_start_to_top_GPa": 0.0}}, {"cell": 2, "solution_energy_eV": {"r²SCAN": -1.6, "PBEsol": -1.5, "RPBE": -1.44}, "barrier_eV": {"r²SCAN": 1.31, "PBEsol": 1.29, "RPBE": 1.13}, "top_over_the_element_eV": {"r²SCAN": -0.29, "RPBE": -0.31}, "end_over_start_eV": {"r²SCAN": 0.3, "PBEsol": 0.09, "RPBE": 0.21}, "log10_of_the_hop's_rate_per_s": {"100 °C": {"r²SCAN": -4.8, "PBEsol": -4.5, "RPBE": -2.3, "spread": 2.5}, "400 °C": {"r²SCAN": 3.3, "PBEsol": 3.5, "RPBE": 4.7, "spread": 1.4}}, "in_r²SCAN": {"start's_distance_from_the_void_Å": 1.0, "at_the_start": {"neighbours": {"Ru": {"count": 5, "shortest_Å": 2.78, "mean_Å": 2.91}, "Ti": {"count": 7, "shortest_Å": 2.51, "mean_Å": 2.68}}, "charge_e": -1.24, "volume_Å³": 19.0, "moment_μB": 0.0, "atoms_near": "Ti 0.48 -1.87 -1.60; Ti 1.91 1.66 0.47; Ti 0.49 0.07 2.58; Ti -2.22 -0.38 -1.42; Ti -0.19 2.02 -1.74; Ti -1.75 -1.35 1.53; Ru -0.50 2.70 0.44; Ru -2.54 0.84 0.81; Ru 0.64 -2.60 0.91; Ru 2.42 0.13 -1.56; Ti 2.65 -1.30 0.70; Ru -1.76 -2.69 -0.65; Ru 0.12 0.08 -3.37"}, "host_atoms_displaced_over_1_Å_at_the_start": {"Ru": 1, "Ti": 1}, "rise_in_the_cell's_pressure_on_insertion_GPa": 1.57, "estimated_change_at_a_relaxed_volume_eV": {"solution_energy": -0.06, "barrier": -0.07}, "at_the_top": {"neighbours": {"Ru": {"count": 3, "shortest_Å": 2.55, "mean_Å": 3.0}, "Ti": {"count": 7, "shortest_Å": 2.33, "mean_Å": 2.76}}, "charge_e": -1.36, "volume_Å³": 21.8, "moment_μB": 0.0, "atoms_near": "Ti 0.52 0.51 -2.22; Ti 2.48 0.29 -0.11; Ti -0.68 1.03 2.22; Ru -2.44 -0.67 0.27; Ti 1.07 -1.25 1.98; Ti -1.06 -2.56 0.68; Ti -2.32 1.08 -1.88; Ru -0.43 2.89 -1.36; Ru 1.85 1.81 1.93; Ru -2.43 2.24 0.42; Ti -1.72 -1.80 -2.22"}, "moving_most_across_the_top": "the guest", "at_the_end": {"neighbours": {"Ru": {"count": 6, "shortest_Å": 2.75, "mean_Å": 2.86}, "Ti": {"count": 6, "shortest_Å": 2.43, "mean_Å": 2.7}}, "charge_e": -1.24, "volume_Å³": 19.6, "moment_μB": 0.0}, "jump_Å": 2.84, "neighbours_left_behind": 8, "other_atoms_that_moved_over_1_Å": ["Ru 2.8", "Ti 2.6", "Ti 2.1", "Ru 1.8", "Ti 1.8", "Ti 1.7", "Ti 1.5"], "band": [[0.0, 0.0], [0.1, 0.08], [0.2, 0.33], [0.2, 0.32], [1.5, 1.38], [2.5, 0.82], [2.7, 0.68], [2.8, 0.37], [2.9, 0.64], [2.8, 0.44]], "band's_warnings": ["neb_end_point"], "other_bands'_tops_eV": ["1.50 (unfinished)", "1.50 (unfinished)", "2.18 (unfinished)", "2.95 (unfinished)", "5.00 (unfinished)"], "moved_with_spin": false, "rise_in_the_cell's_pressure_from_start_to_top_GPa": 0.73}}, {"cell": 3, "barrier_eV": {"RPBE": 0.69}, "end_over_start_eV": {"PBEsol": 0.06, "RPBE": -0.01}, "log10_of_the_hop's_rate_per_s": {"100 °C": {"r²SCAN": 2.9, "PBEsol": 3.0, "RPBE": 3.6, "spread": 0.7}, "400 °C": {"r²SCAN": 7.6, "PBEsol": 7.6, "RPBE": 8.0, "spread": 0.4}}, "host_settled_by_eV": {"r²SCAN": 0.29}, "in_r²SCAN": {"start's_distance_from_the_void_Å": 0.8, "at_the_start": {"neighbours": {"Ru": {"count": 5, "shortest_Å": 2.64, "mean_Å": 2.85}, "Ti": {"count": 7, "shortest_Å": 2.35, "mean_Å": 2.74}}, "charge_e": -1.24, "volume_Å³": 18.8, "moment_μB": 0.0, "atoms_near": "Ti 0.87 0.25 -2.16; Ti -0.78 2.20 0.73; Ti -2.10 -0.42 1.32; Ru -0.53 -2.55 0.46; Ti 0.71 -1.18 2.26; Ti 2.26 1.38 0.46; Ru 2.40 -1.21 -0.12; Ru -2.12 1.05 -1.58; Ru 0.89 2.51 -1.37; Ru 0.58 1.23 2.75; Ti 0.92 -2.64 -1.65; Ti -1.85 -1.59 -2.20"}, "host_atoms_displaced_over_1_Å_at_the_start": {"Ti": 1}, "rise_in_the_cell's_pressure_on_insertion_GPa": 1.51, "estimated_change_at_a_relaxed_volume_eV": {"solution_energy": -0.04, "barrier": -0.01}, "at_the_top": {"neighbours": {"Ru": {"count": 4, "shortest_Å": 2.58, "mean_Å": 2.74}, "Ti": {"count": 7, "shortest_Å": 2.35, "mean_Å": 2.87}}, "charge_e": -1.12, "volume_Å³": 19.7, "moment_μB": 0.0}, "moving_most_across_the_top": "the guest", "at_the_end": {"neighbours": {"Ru": {"count": 5, "shortest_Å": 2.79, "mean_Å": 2.82}, "Ti": {"count": 7, "shortest_Å": 2.56, "mean_Å": 2.79}}, "charge_e": -1.21, "volume_Å³": 20.3, "moment_μB": 0.0}, "jump_Å": 2.37, "neighbours_left_behind": 6, "other_atoms_that_moved_over_1_Å": ["Ru 2.5", "Ti 2.1", "Ru 1.5"], "band": [[0.0, 0.0], [0.1, 0.24], [0.1, 0.28], [0.1, 0.48], [0.5, 0.72], [1.0, 0.75], [1.3, 0.73], [1.5, 0.45], [1.9, 0.25], [2.2, 0.11], [2.4, -0.07]], "other_bands'_tops_eV": ["0.75", "1.16 (unfinished)", "1.34 (unfinished)", "1.77 (unfinished)"], "proposed_paths_that_gave_no_band": 1, "moved_with_spin": false, "rise_in_the_cell's_pressure_from_start_to_top_GPa": 0.2}}, {"cell": 3, "solution_energy_eV": {"r²SCAN": -0.51, "PBEsol": -0.51, "RPBE": -0.46}, "barrier_eV": {"r²SCAN": 0.96, "PBEsol": 1.01, "RPBE": 0.9}, "top_over_the_element_eV": {"r²SCAN": 0.46, "PBEsol": 0.5, "RPBE": 0.44}, "end_over_start_eV": {"r²SCAN": 0.83, "PBEsol": 0.86, "RPBE": 0.75}, "log10_of_the_hop's_rate_per_s": {"100 °C": {"r²SCAN": -0.1, "PBEsol": -0.7, "RPBE": 0.7, "spread": 1.4}, "400 °C": {"r²SCAN": 5.9, "PBEsol": 5.6, "RPBE": 6.4, "spread": 0.8}}, "host_settled_by_eV": {"r²SCAN": 0.29}, "in_r²SCAN": {"start's_distance_from_the_void_Å": 1.0, "at_the_start": {"neighbours": {"Ru": {"count": 6, "shortest_Å": 2.62, "mean_Å": 2.85}, "Ti": {"count": 6, "shortest_Å": 2.35, "mean_Å": 2.64}}, "charge_e": -1.13, "volume_Å³": 18.2, "moment_μB": 0.0, "atoms_near": "Ti 2.10 0.12 -1.05; Ti -2.04 -1.38 -0.24; Ti 0.56 -1.90 1.70; Ru -2.32 1.12 0.49; Ti 0.12 1.48 2.18; Ti -1.62 1.31 -1.76; Ru 0.03 2.73 -0.11; Ru 1.39 -2.28 -0.78; Ru -1.47 -0.91 2.40; Ru 2.65 -0.28 1.33; Ti 0.00 -1.21 -2.76; Ru 0.62 1.49 -2.56"}, "host_atoms_displaced_over_1_Å_at_the_start": {"Ti": 1}, "rise_in_the_cell's_pressure_on_insertion_GPa": 1.39, "estimated_change_at_a_relaxed_volume_eV": {"solution_energy": -0.03, "barrier": -0.02}, "at_the_top": {"neighbours": {"Ru": {"count": 5, "shortest_Å": 2.64, "mean_Å": 2.8}, "Ti": {"count": 6, "shortest_Å": 2.36, "mean_Å": 2.74}}, "charge_e": -1.11, "volume_Å³": 19.2, "moment_μB": 0.0, "atoms_near": "Ti 1.17 -1.50 -1.40; Ti -1.32 -0.91 1.83; Ti -0.60 2.49 0.07; Ti 2.08 0.98 1.22; Ru -2.20 -1.08 -1.00; Ru 1.57 2.02 -0.97; Ru -0.20 0.80 -2.65; Ru -1.21 1.47 2.23; Ru 2.26 -1.60 0.96; Ti -0.78 -3.08 -0.32; Ti -2.44 1.24 -1.76"}, "moving_most_across_the_top": "the guest", "at_the_end": {"neighbours": {"Ru": {"count": 5, "shortest_Å": 2.52, "mean_Å": 2.79}, "Ti": {"count": 6, "shortest_Å": 2.42, "mean_Å": 2.71}}, "charge_e": -1.18, "volume_Å³": 18.5, "moment_μB": 0.0}, "jump_Å": 2.48, "neighbours_left_behind": 6, "other_atoms_that_moved_over_1_Å": ["Ti 1.4", "Ti 1.1"], "band": [[0.0, 0.0], [0.2, 0.06], [0.7, 0.35], [1.2, 0.5], [1.5, 0.74], [1.8, 0.83], [2.1, 0.9], [2.3, 0.85], [2.5, 0.76]], "other_bands'_tops_eV": ["0.90", "1.35", "1.35 (unfinished)", "1.42 (unfinished)", "1.41 (unfinished)"], "moved_with_spin": false, "rise_in_the_cell's_pressure_from_start_to_top_GPa": 0.35}}], "run_times": ["a search for paths on the learned potential PET-MAD-S 1.6 (101 atoms): 3,728 s on 16 vCPUs (AMD EPYC).", "r²SCAN relaxations and elastic bands in our DFT code, for a guest in a void, 12 runs (101 atoms): 44 to 165 s each on one H200.", "searches for saddles and their ends with a learned potential, and not DFT, 6 runs (101 atoms): 42 to 149 s each on one shared H100.", "searches for lower electronic states, and single points in r²SCAN, PBEsol and RPBE, in our DFT code, 9 runs (100 to 101 atoms): 35 to 109 s each on one H200.", "r²SCAN relaxations and elastic bands in our DFT code, for a guest in a void (101 atoms): 43 s on one H100.", "searches for lower electronic states, and single points in r²SCAN, PBEsol and RPBE, in our DFT code, 2 runs (100 to 101 atoms): 43 to 126 s each on one H100.", "r²SCAN relaxation of an element's crystal in our DFT code (1 atoms): 9 s on 8 vCPUs (AMD EPYC).", "PBEsol relaxation of an element's crystal in our DFT code (1 atoms): 7 s on 8 vCPUs (AMD EPYC).", "RPBE relaxation of an element's crystal in our DFT code (1 atoms): 9 s on 8 vCPUs (AMD EPYC)."]}